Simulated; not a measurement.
{"series": "The ions of AsH₃₋ₙ(NMe2)ₙ, in the gas", "what_changes": "the number of H ligands that NMe2 replaces, n", "about": "These values are gathered from the members' own records, and the series may have further members that aren't given here. A pair of members is compared in the methods that have both. The methods disagree on it if two put it in opposite orders, each by more than any stated margin, and it's otherwise too close to tell if one is within that margin. Signs are counted likewise. A percentage is null where the mean size is within the margin. Agreement between methods doesn't show that they're right.", "quantities": [{"quantity": "the vertical ionisation energy, in eV", "methods_and_checks": ["Single points in PySCF, in a triple-zeta basis with diffuse functions (quadruple zeta for CCSD(T)), on ωB97X-D3(BJ) structures, with a shared spin–orbit shift and, unless the value is vertical, zero-point energy. A member may never have been made. The check that follows covers only the members that are marked as within it. On 58 measured vertical ionisation energies of main-group molecules (all closed-shell, and mostly halides, hydrides and organics), ωB97M-V is off by a mean of 0.14 eV (1.3%), which passes the limit of 3% that was set beforehand, as do its trends."], "members": [{"member": "AsH3", "note": "It's within the check.", "ωB97M-V": 10.41, "PBE0-D3(BJ)": 10.4, "r²SCAN-D4": 10.43, "B2GP-PLYP-D3(BJ)": 10.38, "CCSD(T)": 10.41}, {"member": "AsH2(NMe2)", "ωB97M-V": 8.55, "PBE0-D3(BJ)": 8.42, "r²SCAN-D4": 8.33, "B2GP-PLYP-D3(BJ)": 8.56, "CCSD(T)": 8.64}, {"member": "As(NMe2)3", "ωB97M-V": 7.66, "PBE0-D3(BJ)": 7.29, "r²SCAN-D4": 7.04, "B2GP-PLYP-D3(BJ)": 7.47, "CCSD(T)": 7.61}], "agreement": {"margin": 0.05, "all methods": {"on_each_member's_sign": {"agree": 3, "disagree": 0}, "on_each_pair's_order": {"agree": 3, "disagree": 0}}, "PBE0-D3(BJ) against ωB97M-V": {"on_each_member's_sign": {"agree": 3, "disagree": 0}, "on_each_pair's_order": {"agree": 3, "disagree": 0}, "mean_difference": -0.17, "mean_absolute_difference_as_percent_of_the_mean_size": 1.9, "mean_absolute_difference_in_changes_between_members_as_percent_of_their_mean_size": 13.1}, "r²SCAN-D4 against ωB97M-V": {"on_each_member's_sign": {"agree": 3, "disagree": 0}, "on_each_pair's_order": {"agree": 3, "disagree": 0}, "mean_difference": -0.273, "mean_absolute_difference_as_percent_of_the_mean_size": 3.2, "mean_absolute_difference_in_changes_between_members_as_percent_of_their_mean_size": 23.3}, "B2GP-PLYP-D3(BJ) against ωB97M-V": {"on_each_member's_sign": {"agree": 3, "disagree": 0}, "on_each_pair's_order": {"agree": 3, "disagree": 0}, "mean_difference": -0.07, "mean_absolute_difference_as_percent_of_the_mean_size": 0.9, "mean_absolute_difference_in_changes_between_members_as_percent_of_their_mean_size": 7.3}, "CCSD(T) against ωB97M-V": {"on_each_member's_sign": {"agree": 3, "disagree": 0}, "on_each_pair's_order": {"agree": 3, "disagree": 0}, "mean_difference": 0.0133, "mean_absolute_difference_as_percent_of_the_mean_size": 0.5, "mean_absolute_difference_in_changes_between_members_as_percent_of_their_mean_size": 5.1}}}, {"quantity": "the adiabatic ionisation energy, in eV", "methods_and_checks": ["Single points in PySCF, in a triple-zeta basis with diffuse functions (quadruple zeta for CCSD(T)), on ωB97X-D3(BJ) structures, with a shared spin–orbit shift and, unless the value is vertical, zero-point energy. A member may never have been made. Each ion has the lowest form that any start reached. Other isomers weren't searched for, and may lie lower. The check that follows covers only the members that are marked as within it. On 34 measured adiabatic ionisation energies of main-group molecules (mostly small hydrides, halides and alkyls, and none of Ga, In, Sn or Zn), ωB97M-V is off by a mean of 0.16 eV (1.6%), which passes the limit of 3% that was set beforehand, as do its trends."], "members": [{"member": "AsH3", "note": "It's within the check.", "ωB97M-V": 9.71, "PBE0-D3(BJ)": 9.7, "r²SCAN-D4": 9.72, "B2GP-PLYP-D3(BJ)": 9.65, "CCSD(T)": 9.7}, {"member": "AsH2(NMe2)", "ωB97M-V": 7.76, "PBE0-D3(BJ)": 7.6, "r²SCAN-D4": 7.5, "B2GP-PLYP-D3(BJ)": 7.73, "CCSD(T)": 7.84}, {"member": "As(NMe2)3", "ωB97M-V": 7.27, "PBE0-D3(BJ)": 6.97, "r²SCAN-D4": 6.8, "B2GP-PLYP-D3(BJ)": 7.08}], "agreement": {"margin": 0.05, "all methods": {"on_each_member's_sign": {"agree": 3, "disagree": 0}, "on_each_pair's_order": {"agree": 3, "disagree": 0}}, "PBE0-D3(BJ) against ωB97M-V": {"on_each_member's_sign": {"agree": 3, "disagree": 0}, "on_each_pair's_order": {"agree": 3, "disagree": 0}, "mean_difference": -0.157, "mean_absolute_difference_as_percent_of_the_mean_size": 1.9, "mean_absolute_difference_in_changes_between_members_as_percent_of_their_mean_size": 11.9}, "r²SCAN-D4 against ωB97M-V": {"on_each_member's_sign": {"agree": 3, "disagree": 0}, "on_each_pair's_order": {"agree": 3, "disagree": 0}, "mean_difference": -0.24, "mean_absolute_difference_as_percent_of_the_mean_size": 3.0, "mean_absolute_difference_in_changes_between_members_as_percent_of_their_mean_size": 19.7}, "B2GP-PLYP-D3(BJ) against ωB97M-V": {"on_each_member's_sign": {"agree": 3, "disagree": 0}, "on_each_pair's_order": {"agree": 3, "disagree": 0}, "mean_difference": -0.0933, "mean_absolute_difference_as_percent_of_the_mean_size": 1.1, "mean_absolute_difference_in_changes_between_members_as_percent_of_their_mean_size": 6.6}, "CCSD(T) against ωB97M-V": {"on_each_member's_sign": {"agree": 2, "disagree": 0}, "on_each_pair's_order": {"agree": 1, "disagree": 0}, "mean_difference": 0.035, "mean_absolute_difference_as_percent_of_the_mean_size": 0.5, "mean_absolute_difference_in_changes_between_members_as_percent_of_their_mean_size": 4.6}}}, {"quantity": "the peak of the total cross section for ionisation by electrons, in Å²", "methods_and_checks": ["The binary-encounter-Bethe (BEB) model, on PySCF's Hartree–Fock orbitals with its threshold moved to DFT's ionisation energy, or on G₀W₀'s levels from ωB97X-D3(BJ). Both have core potentials beyond Ne. On 13 measured peak cross sections of main-group molecules (etchants, CO2 and halides of Si, Ga, Ge and Sn), BEB on Hartree–Fock's levels is off by a mean of 1.54 Å² (20.6%), and it misses the limits that were set beforehand (20% in values, 50% in their differences, and 85% of those with the right sign). On those 13, BEB on G₀W₀'s levels is off by 22.7%, and misses the limits too. On 7 more (alcohols, oxides of nitrogen and C2H2), which are too few to judge, the two are off by 12.5% and 20.6%, or 16.1% and 19.5% with a rough value for SiMe4."], "members": [{"member": "AsH3", "BEB on Hartree–Fock's levels": 5.26, "BEB on G₀W₀'s levels": 5.48}, {"member": "AsH2(NMe2)", "BEB on Hartree–Fock's levels": 12.4, "BEB on G₀W₀'s levels": 13.4}, {"member": "As(NMe2)3", "BEB on Hartree–Fock's levels": 26.8, "BEB on G₀W₀'s levels": 30.4}], "agreement": {"BEB on G₀W₀'s levels against BEB on Hartree–Fock's levels": {"on_each_member's_sign": {"agree": 3, "disagree": 0}, "on_each_pair's_order": {"agree": 3, "disagree": 0}, "mean_difference": 1.61, "mean_absolute_difference_as_percent_of_the_mean_size": 10.8, "mean_absolute_difference_in_changes_between_members_as_percent_of_their_mean_size": 15.7}}}, {"quantity": "the mean static electronic polarisability, in Å³", "methods_and_checks": ["ωB97M-V without its VV10 term, in PySCF, with all electrons in x2c-TZVPPall and diffuse functions. The polarisability is the electronic part alone, from the dipole in small static fields. The check that follows covers only the members that are marked as within it. On 16 measured polarisabilities (of hydrides, halides, three metallocenes and OsO4), ωB97M-V is off by a mean of 0.31 Å³ (3.6%), which passes the limit of 6% that was set beforehand, as do its trends."], "members": [{"member": "AsH3", "ωB97M-V": 5.28}, {"member": "AsH2(NMe2)", "ωB97M-V": 10.2}, {"member": "As(NMe2)3", "ωB97M-V": 20.1}]}]}